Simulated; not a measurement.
{"formula": "La2YCuTe5", "space_group": "Cmc2_1", "property": "barrier to an ion's migration", "of": {"ion": "Cu", "charge": 1, "mechanism": "interstitial", "path": "the easiest"}, "method": {"name": "a search for hops in the learned potential PET-MAD, which gave no path to be calculated in r²SCAN+rVV10", "program": "UPET 0.3.1 and ASE 3.30", "known_error": "For insulators' own interstitials we have compared only four barriers with measurements, and plain r²SCAN was 0.2 to 0.4 eV too low for F in three fluorites, and 0.06 for Ag in AgBr."}, "notes": ["Within one search, any second potential only recalculates the energies, with no atom moved, and its figures aren't given here.", "The values leave out spin–orbit coupling.", "The remaining notes are on the crystal's structure and ground state.", "r²SCAN+rVV10 puts Cu's and Ag's filled d levels too high, so such a compound's gap is typically 0.6 to 1.1 eV too narrow, and can close."], "caution": "The crystal's structure or ground state is in some doubt; see the notes after the results.", "values": {"barrier_eV": null}, "structure": {"cell": {"a": 4.364, "b": 19.032, "c": 13.041}, "sites": [["La", "4a", 0, 0.1103, 0], ["La", "4a", 0, 0.1226, 0.3766], ["Y", "4a", 0, 0.1909, 0.6762], ["Cu", "4a", 0, 0.4302, 0.2337], ["Te", "4a", 0, 0.0402, 0.6321], ["Te", "4a", 0, 0.289, 0.015], ["Te", "4a", 0, 0.3107, 0.3398], ["Te", "4a", 0, 0.3543, 0.6855], ["Te", "4a", 0, 0.4999, 0.4051]], "relaxed_in": "r²SCAN+rVV10", "starting_structure": "a calculated one from the Alexandria database"}, "ground_state": {"method": "r²SCAN+rVV10", "program": "dft", "energy_above_hull_meV_per_atom": 11, "magnetic_order": "none"}, "notes_on_the_results": {"notes": ["No barrier is given, since in the learned potential PET-MAD the atoms round the interstitial rearrange too far for it to be followed from site to site, which can be a sign that the crystal itself is unstable. That rests on structures that the potential relaxed and DFT didn't.", "The remaining notes are on the crystal's structure and ground state.", "The ground state's band edges weren't searched for again with spin–orbit coupling, so its gap with that may be too wide."]}, "run_times": {"this_property": ["The learned potential PET-MAD, relaxations and nudged elastic bands for an interstitial's hops, unfinished (55 atoms): 87 s on 16 vCPUs (AMD EPYC)."]}}